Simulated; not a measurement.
{"formula": "Y3TaO7", "space_group": "C222_1", "property": "elastic stiffness", "method": {"name": "r²SCAN, from the stresses under strains of about 1% with the atoms relaxed, at 0 K", "program": "dft", "known_error": "In our tests of r²SCAN on semiconductors and insulators without moments, the bulk modulus was typically 6% from the measured one (167 crystals), and the shear modulus 4%, mostly too high (57)."}, "notes": ["The constants are the independent ones, in Voigt's notation, with x along a and y in the plane of a and b.", "The first three moduli are a polycrystal's, as Hill's means of Reuss's and Voigt's bounds, and they give the sound speeds and the Debye temperature. The hydrostatic bulk modulus is a single crystal's, in the limit of zero pressure. The minimum conductivity is Cahill's estimate of what vibrations alone would carry in the same solid fully disordered, at high temperature, and isn't the crystal's.", "An elastically stable crystal can still have unstable vibrations.", "The values leave out spin–orbit coupling.", "The remaining notes are on the crystal's structure and ground state.", "In a wide-gap oxide of Ti, V, Nb, Ta, Mo or W, the gap in r²SCAN is typically 0 to 15% below the measured edge of absorption, by our tests."], "structure": {"cell": {"a": 7.506, "b": 10.491, "c": 7.431}, "sites": [["Y", "4a", -0.0327, 0, 0], ["Y", "8c", 0.2328, 0.2675, 0.2579], ["Ta", "4a", 0.4982, 0, 0], ["O", "4b", 0, 0.1396, 0.25], ["O", "4b", 0, 0.4331, 0.25], ["O", "4b", 0, 0.8711, 0.25], ["O", "8c", 0.1803, 0.3717, 0.5423], ["O", "8c", 0.2046, 0.3772, 0.9755]], "relaxed_in": "r²SCAN", "starting_structure": "a measured one from the Crystallography Open Database"}, "values": {"bulk_modulus_GPa": 148, "shear_modulus_GPa": 87.1, "young_modulus_GPa": 218, "poisson_ratio": 0.25, "elastically_stable": true, "elastic_constants_GPa": {"C11": 181, "C12": 76.5, "C13": 109, "C22": 296, "C23": 110, "C33": 320, "C44": 104, "C55": 98.2, "C66": 77.5}, "density_g_per_cm3": 6.35, "hydrostatic_bulk_modulus_GPa": 141, "bulk_modulus_bounds_GPa": [141, 154], "shear_modulus_bounds_GPa": [84.8, 89.4], "universal_anisotropy_index": 0.36, "bulk_over_shear_modulus": 1.7, "young_moduli_along_x_y_z_GPa": [138, 247, 239], "linear_compressibilities_along_x_y_z_per_TPa": [4.07, 1.93, 1.08], "longitudinal_sound_speed_km_per_s": 6.45, "transverse_sound_speed_km_per_s": 3.7, "mean_sound_speed_km_per_s": 4.11, "debye_temperature_K": 517, "minimum_lattice_thermal_conductivity_W_per_m_K": 1.4}, "ground_state": {"method": "r²SCAN", "program": "dft", "energy_above_hull_meV_per_atom": 0, "magnetic_order": "none"}, "run_times": {"this_property": ["r²SCAN relaxation in a fixed cell for the elastic constants, 7 runs (22 atoms, 60 k-points): from 29 s (3 steps) to 88 s (6 steps) on 16 vCPUs, summing to 7.2 min."]}}